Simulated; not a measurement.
{"formula": "Ti12GaSn3", "space_group": "Pmmm", "property": "orbital make-up of the electronic states", "method": {"name": "r²SCAN, with Löwdin's projections of the states", "program": "our DFT code", "known_error": "In our tests on 61 crystals, our DFT code and VASP agreed within 0.05 eV on a centre and 1 point on a share nine times in ten, but another choice of orbitals often changes a share by 10 to 60% of itself, and typically moves a centre by 0.1 eV, or by 0.3 for an early metal's d and 0.7 for a metal's p."}, "notes": ["Our DFT code projects the states on free atoms' orbitals, made orthogonal by Löwdin's method, and our own script averages over energy, so counts and shares are approximate.", "A shell's centre is the mean energy of the middle 80% of its filled states, over all its element's atoms, and its marks are the means around their 10% and 90% points. Its count includes its share of the bonds, so a formally empty shell has one too.", "Energies are from the Fermi level, and states are counted down to −17 eV. A shell may have gaps between its marks, so its centre is a mean and needn't be a level. Weight in a distant band can pull a mark far out, and the centre too.", "Densities of states are of both spins, and are converged to about 5%, except beside narrow peaks and in dips. Those at the Fermi level are averaged over about 0.1 eV, so beside a steep edge they take in its tail.", "The rest of the states lies in shells that aren't named, such as most elements' outer s, or in no orbital, as between the atoms. Most metals' empty p shells aren't projected on, so their neighbours' counts and shares take in part of that weight.", "These states are calculated without spin–orbit coupling, which would split Sn 5p.", "The remaining notes are on the crystal's structure and ground state.", "r²SCAN can give a metal moments that are too large, or that the real one lacks, and can choose the wrong order."], "caution": "The crystal's structure or ground state is in some doubt; see the notes after the results.", "values": {"filled_shells": {"Ti 3d": {"electrons_per_atom": 2.9, "centre_eV": -1.3, "lower_mark_eV": -3.4, "upper_mark_eV": -0.3}, "Ga 4s": {"electrons_per_atom": 1.2, "centre_eV": -6.92, "lower_mark_eV": -7.2, "upper_mark_eV": -4.6}, "Ga 4p": {"electrons_per_atom": 2.9, "centre_eV": -2.39, "lower_mark_eV": -4.3, "upper_mark_eV": -0.9}, "Sn 5s": {"electrons_per_atom": 1.3, "centre_eV": -8.36, "lower_mark_eV": -9.0, "upper_mark_eV": -6.0}, "Sn 5p": {"electrons_per_atom": 3.3, "centre_eV": -3.12, "lower_mark_eV": -4.6, "upper_mark_eV": -1.4}}, "states_at_the_fermi_level_per_eV_per_atom": 0.83, "mean_states_per_eV_per_atom_in_ranges_from_the_fermi_level": {"−1.5 to 0 eV": 1.17, "−0.3 to 0 eV": 0.93, "0 to 0.3 eV": 1.08, "0 to 1.5 eV": 0.96}, "shares_at_the_fermi_level_percent": {"Ti 3d": 86, "Sn 5p": 4, "Ga 4p": 1, "the rest": 9}, "states_at_the_fermi_level_per_eV_per_atom_of_its_element": {"Ti 3d": 0.95, "Ga 4s": 0.011, "Ga 4p": 0.15, "Sn 5s": 0.012, "Sn 5p": 0.16}}, "structure": {"cell": {"a": 5.215, "b": 5.204, "c": 10.415}, "sites": [["Ti", "2i", 0.2587, 0, 0], ["Ti", "2j", 0.251, 0, 0.5], ["Ti", "2r", 0, 0.5, 0.1184], ["Ti", "2r", 0, 0.5, 0.3725], ["Ti", "4v", 0.5, 0.252, 0.2428], ["Ga", "1f", 0.5, 0.5, 0], ["Sn", "1h", 0.5, 0.5, 0.5], ["Sn", "2q", 0, 0, 0.2496]], "relaxed_in": "r²SCAN", "starting_structure": "a calculated one from the Alexandria database"}, "ground_state": {"method": "r²SCAN", "program": "our DFT code", "energy_above_hull_meV_per_atom": 17, "magnetic_order": "ferrimagnetic", "kind_of_order_is_decided_in_this_method": false}, "notes_on_the_results": {"notes": ["Within 1.5 eV of the Fermi level the density of states, per eV and atom and averaged over about 0.1 eV, is highest (1.63) at −1.25 eV. It stays above half of that from −1.58 to +0.88 eV, which reaches beyond those 1.5 eV. Within 1.5 eV of the Fermi level it is lowest (0.58) at +1.10 eV.", "The remaining notes are on the crystal's structure and ground state.", "The magnetic order is undecided, since the lowest states are too close to rank with confidence.", "In its magnetic order, a distortion shifts atoms by up to 0.03 Å, which is averaged out in the structure that is given."]}, "run_times": {"this_property": ["Our DFT code, r²SCAN single point with density of states (32 atoms, 100 k-points, 567-point k-mesh for the density of states, spin-polarised): 7.3 min on 16 vCPUs (AMD EPYC)."]}}